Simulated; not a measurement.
{"formula": "CaF2", "space_group": "Pnma", "property": "electric field gradients and quadrupole couplings", "method": {"name": "r²SCAN", "program": "dft", "known_error": "In our tests on 74 crystals, 83 quadrupole couplings of various elements lay typically 10% from the measured ones, and within 25% four times in five, though small ones can be far off."}, "notes": ["The gradients are for atoms at rest. Vzz is the tensor's principal value of largest size. A coupling is the size of eQVzz/h, for the isotope's tabulated quadrupole moment Q (Stone, IAEA, INDC(NDS)-0833, 2021). A site's number counts its element's sites in the structure's order.", "The remaining notes are on the crystal's structure and ground state.", "A real form can lie above another if it is made at high pressure or temperature. DFT can also misrank two forms, as r²SCAN puts rutile above anatase, and hcp Co above bcc.", "The gap of a halide in r²SCAN is typically 25 to 35% too narrow, by our tests."], "structure": {"cell": {"a": 5.927, "b": 3.563, "c": 6.972}, "sites": [["Ca", "4c", 0.2492, 0.25, 0.111], ["F", "4c", 0.3573, 0.25, 0.426], ["F", "4c", 0.479, 0.25, 0.8355]], "relaxed_in": "r²SCAN", "starting_structure": "a calculated one from the Materials Project"}, "values": {"sites": {"Ca": {"Vzz_1e21_V_per_m2": -1.8, "asymmetry": 0.66, "Vzz_axis": "at 15° to its shortest bond (to F)", "isotope": "43Ca", "quadrupole_coupling_size_MHz": 1.78, "highest_NQR_line_MHz": 0.364}, "F1": {"Vzz_1e21_V_per_m2": 1.48, "asymmetry": 0.19}, "F2": {"Vzz_1e21_V_per_m2": -1.56, "asymmetry": 0.1}}}, "ground_state": {"method": "r²SCAN", "program": "dft", "energy_above_hull_meV_per_atom": 35, "magnetic_order": "none"}, "notes_on_the_results": {"notes": ["The remaining notes are on the crystal's structure and ground state.", "The crystal lies 35 meV per atom above another structure of this formula, a measured one (COD 2300449) in space group Fm-3m."]}, "run_times": {"this_property": ["r²SCAN single point with electric field gradients (12 atoms, 270 k-points): 11 s on 4 vCPUs (AMD EPYC)."]}}